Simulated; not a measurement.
{"formula": "Sc3NiGa3", "space_group": "C2/m", "property": "orbital make-up of the electronic states", "method": {"name": "r²SCAN, with Löwdin's projections of the states", "program": "our DFT code", "known_error": "In our tests on 61 crystals, our DFT code and VASP agreed within 0.05 eV on a centre and 1 point on a share nine times in ten, but another choice of orbitals often changes a share by 10 to 60% of itself, and typically moves a centre by 0.1 eV, or by 0.3 for an early metal's d and 0.7 for a metal's p."}, "notes": ["Our DFT code projects the states on free atoms' orbitals, made orthogonal by Löwdin's method, and our own script averages over energy, so counts and shares are approximate.", "A shell's centre is the mean energy of the middle 80% of its filled states, over all its element's atoms, and its marks are the means around their 10% and 90% points. Its count includes its share of the bonds, so a formally empty shell has one too.", "Energies are from the Fermi level, and states are counted down to −12 eV, or −17 for Sc 3d, Ga 4s and Ga 4p. A shell may have gaps between its marks, so its centre is a mean and needn't be a level. Weight in a distant band can pull a mark far out, and the centre too.", "Densities of states are of both spins, and are converged to about 5%, except beside narrow peaks and in dips. Those at the Fermi level are averaged over about 0.1 eV, so beside a steep edge they take in its tail.", "The rest of the states lies in shells that aren't named, such as most elements' outer s, or in no orbital, as between the atoms. Most metals' empty p shells aren't projected on, so their neighbours' counts and shares take in part of that weight.", "The d shell of Sc is wide enough to take in part of the neighbours' states, so its weight in the filled states and at the Fermi level can be too high."], "values": {"filled_shells": {"Sc 3d": {"electrons_per_atom": 1.7, "centre_eV": -1.6, "lower_mark_eV": -5.2, "upper_mark_eV": -0.3}, "Ni 3d": {"electrons_per_atom": 8.8, "centre_eV": -1.97, "lower_mark_eV": -2.9, "upper_mark_eV": -1.0}, "Ga 4s": {"electrons_per_atom": 1.2, "centre_eV": -6.52, "lower_mark_eV": -8.6, "upper_mark_eV": -2.8}, "Ga 4p": {"electrons_per_atom": 2.7, "centre_eV": -2.29, "lower_mark_eV": -5.9, "upper_mark_eV": -0.5}}, "states_at_the_fermi_level_per_eV_per_atom": 0.49, "mean_states_per_eV_per_atom_in_ranges_from_the_fermi_level": {"−1.5 to 0 eV": 0.79, "−0.3 to 0 eV": 0.54, "0 to 0.3 eV": 0.65, "0 to 1.5 eV": 0.65}, "shares_at_the_fermi_level_percent": {"Sc 3d": 59, "Ga 4p": 22, "Ni 3d": 12, "Ga 4s": 1, "the rest": 5}, "states_at_the_fermi_level_per_eV_per_atom_of_its_element": {"Sc 3d": 0.67, "Ni 3d": 0.4, "Ga 4s": 0.013, "Ga 4p": 0.25}}, "structure": {"cell": {"a": 9.976, "b": 4.048, "c": 13.334, "beta": 109.38}, "sites": [["Sc", "4i", 0.0302, 0, 0.3837], ["Sc", "4i", 0.1028, 0, 0.9226], ["Sc", "4i", 0.2371, 0, 0.2345], ["Ni", "4i", 0.2563, 0, 0.6097], ["Ga", "4i", 0.3572, 0, 0.4592], ["Ga", "4i", 0.3854, 0, 0.9232], ["Ga", "4i", 0.4722, 0, 0.7648]], "relaxed_in": "r²SCAN", "starting_structure": "a calculated one from the Alexandria database"}, "ground_state": {"method": "r²SCAN", "program": "our DFT code", "energy_above_hull_meV_per_atom": 13, "magnetic_order": "none"}, "notes_on_the_results": {"notes": ["Within 1.5 eV of the Fermi level the density of states, per eV and atom and averaged over about 0.1 eV, is highest (0.95) at −0.65 eV. It stays above half of that from −2.78 to −0.08 eV, which reaches beyond those 1.5 eV. Within 1.5 eV of the Fermi level it is lowest (0.47) at −0.05 eV."]}, "run_times": {"this_property": ["Our DFT code, r²SCAN single point with density of states (14 atoms, 10×10×10 k-mesh, 18×18×18 k-mesh for the density of states): 3.8 min on 16 vCPUs (AMD EPYC)."]}}